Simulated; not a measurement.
{"formula": "Ti6NiZn5", "space_group": "Immm", "property": "altermagnetism and spin splitting", "method": {"name": "r²SCAN", "program": "dft", "known_error": "Its classing of a given order agreed with a second analysis for all 137 antiferromagnets in our tests, so it is as sure as the calculated order and structure."}, "notes": ["The remaining notes are on the crystal's structure and ground state.", "r²SCAN can give a metal moments that are too large, or that the real one lacks, and can choose the wrong order."], "caution": "The crystal's structure or ground state is in some doubt; see the notes after the results.", "values": {"is_altermagnet": false, "largest_spin_moment_within_a_sphere_μB": 0.79}, "structure": {"cell": {"a": 4.449, "b": 6.124, "c": 13.279}, "sites": [["Ti", "4g", 0, 0.2363, 0], ["Ti", "8l", 0, 0.2578, 0.3389], ["Ni", "2b", 0, 0.5, 0.5], ["Zn", "2c", 0.5, 0.5, 0], ["Zn", "4i", 0, 0, 0.1743], ["Zn", "4j", 0.5, 0, 0.3324]], "relaxed_in": "r²SCAN", "starting_structure": "a calculated one from the Alexandria database"}, "ground_state": {"method": "r²SCAN", "program": "dft", "energy_above_hull_meV_per_atom": 45, "magnetic_order": "antiferromagnetic"}, "notes_on_the_results": {"notes": ["In the calculated order, spins are parallel out to 3.09 Å, and opposed in all of the Ti1–Ti1 pairs at 3.23 Å and in none of the Ti2–Ti2 pairs at 3.24 Å. That leaves out the Ti atoms with smaller moments. An element's sites are numbered as they come in the structure. The real crystal's pattern can be another.", "It isn't an altermagnet, since a translation takes one spin's atoms to the other's, which makes the two spins' bands the same at every k-point. None of the orders that were searched is one.", "The remaining notes are on the crystal's structure and ground state.", "In its magnetic order, a distortion strains the crystal by up to 0.3% and shifts atoms by up to 0.03 Å, which is averaged out in the structure that is given."]}}